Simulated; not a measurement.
{"formula": "WMoTe3Se", "space_group": "P-6m2", "property": "effective masses", "method": {"name": "r²SCAN+rVV10 without spin–orbit coupling or phonons, as the bare bands' conductivity masses, averaged over each edge's carriers at 300 K", "program": "The DFT code and BoltzTraP2 26.3.1"}, "notes": ["A carrier's mass is the harmonic mean over directions.", "The distance to the next band is the least at one k-point, among the states within 0.1 eV of the edge.", "Spin–orbit coupling on its heavy atoms can change the masses markedly.", "Values are capped at 50 mₑ. A heavier mass is only rough, and the interpolation's noise can make it far too light.", "The remaining notes are on the crystal's structure and ground state.", "The ground state's two gaps alone don't show whether spin–orbit coupling has inverted the bands.", "With spin–orbit coupling a gap in r²SCAN+rVV10 is usually too narrow, unless the bands are inverted, so it needn't be nearer the real one than the gap without."], "caution": "Some of these results are doubtful; see the notes after them.", "values": {"electron_mass_mₑ": 0.46, "electron_masses_by_direction_mₑ": {"in the ab plane": 0.31, "along c": "over 50"}, "electron_density_of_states_mass_mₑ": 0.94, "effective_density_of_conduction_states_at_300_K_per_cm3": 2.3e+19, "conduction_bottom_at": "K", "distance_to_the_next_conduction_band_eV": 0.71, "hole_mass_mₑ": 0.85, "hole_masses_by_direction_mₑ": {"in the ab plane": 0.57, "along c": "over 50"}, "hole_density_of_states_mass_mₑ": 1.3, "effective_density_of_valence_states_at_300_K_per_cm3": 3.8e+19, "valence_top_at": "K", "distance_to_the_next_valence_band_eV": 0.08}, "structure": {"cell": {"a": 3.474, "c": 27.927}, "sites": [["W", "1a", 0, 0, 0], ["W", "1b", 0, 0, 0.5], ["Mo", "2h", "1/3", "2/3", 0.2433], ["Te", "2g", 0, 0, 0.1782], ["Te", "2g", 0, 0, 0.3085], ["Te", "2h", "1/3", "2/3", 0.4346], ["Se", "2h", "1/3", "2/3", 0.0576]], "relaxed_in": "r²SCAN+rVV10", "starting_structure": "a calculated one from the Alexandria database"}, "ground_state": {"method": "r²SCAN+rVV10", "program": "dft", "energy_above_hull_meV_per_atom": 34, "magnetic_order": "none"}, "notes_on_the_results": {"notes": ["Electrons, whose edge lies at K: 0.31 mₑ in the ab plane and over 100000 along c, with a harmonic mean of 0.46. Their density-of-states mass, with all bands and valleys, is 0.94 mₑ. At the edge's own wavevector, the next band lies 0.77 eV higher. Among the states within 0.1 eV of the edge, that vertical distance falls to about 0.71 eV.", "Holes, whose edge lies at K: 0.57 mₑ in the ab plane and 130 along c, with a harmonic mean of 0.85. Their density-of-states mass, with all bands and valleys, is 1.32 mₑ. At the edge's own wavevector, the next band lies 0.18 eV lower. Among the states within 0.1 eV of the edge, that vertical distance falls to about 0.08 eV.", "Spin–orbit coupling may invert these bands, which would make these masses false.", "The remaining notes are on the crystal's structure and ground state.", "In r²SCAN+rVV10, a gap as narrow as this crystal's is often half the real one, or less."], "on_the_method": {"known_error": "Spin–orbit coupling takes much of this crystal's gap, so these masses can be far off, which our tests don't cover."}}, "run_times": {"this_property": ["r²SCAN+rVV10 single point with band energies, 5 runs (12 atoms, 162 k-points): from 11 s (bands at 34 k-points) to 44 s (bands at 320 k-points) on 16 vCPUs (AMD EPYC), summing to 1.9 min.", "r²SCAN+rVV10 single point with band energies (12 atoms, 162 k-points, bands at 1 k-point): 17 s on 4 vCPUs (AMD EPYC).", "BoltzTraP2, band interpolation and Boltzmann transport (12 atoms, 4 bands, 103 irreducible k-points): 4 s on 4 vCPUs (Intel Xeon).", "Together these used 32 vCPU-minutes."]}}